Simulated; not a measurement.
{"formula": "NiZrSnSe3", "space_group": "Cmcm", "property": "Mössbauer parameters", "of": {"nucleus": "119Sn"}, "method": {"name": "r²SCAN+rVV10", "program": "dft", "known_error": "In our tests its isomer shifts missed 27 measured ones by 0.12 mm/s on average, and its splittings were typically a quarter off, and too large for tin(II)."}, "notes": ["The parameters are for atoms at rest. Velocities are for the γ ray of 23.87 keV. The splitting has the sign of eQVzz, for the excited level's tabulated quadrupole moment Q of −132 mb (Stone, IAEA, INDC(NDS)-0833, 2021).", "The isomer shift is against CaSnO₃ or SnO₂, from the density at the nucleus by a straight line that is fitted to the measured shifts of 27 sites. How well it ranks similar crystals hasn't been tested.", "Spin–orbit coupling is left out, which can move the gradients at and beside Sn. In our tests it moved some heavy elements' by next to nothing, and Bi's in Bi₂Se₃ by over half.", "Where the asymmetry is near 1, the signs and Vzz's axis say little."], "caution": "The crystal's structure or ground state is in some doubt; see the notes after the results.", "structure": {"cell": {"a": 3.736, "b": 13.976, "c": 10.132}, "sites": [["Ni", "4c", 0, 0.4416, 0.25], ["Zr", "4a", 0, 0, 0], ["Sn", "4c", 0, 0.7992, 0.25], ["Se", "4c", 0, 0.0584, 0.25], ["Se", "8f", 0, 0.3624, 0.039]], "relaxed_in": "r²SCAN+rVV10", "starting_structure": "a calculated one from the Alexandria database"}, "values": {"sites": {"Sn": {"isomer_shift_mm_per_s": 3.38, "quadrupole_splitting_mm_per_s": 1.76, "Vzz_1e21_V_per_m2": 18.5, "asymmetry": 0.98}}}, "ground_state": {"method": "r²SCAN+rVV10", "program": "dft", "energy_above_hull_meV_per_atom": 89, "magnetic_order": "none"}, "notes_on_the_results": {"notes": ["At Sn the asymmetry is so near 1 that the quadrupole splitting and Vzz have no sign.", "By Löwdin's projections, Sn's valence shell holds 1.86 s and 1.92 p electrons, of which the p orbital along the axis of Vzz holds 0.82 electrons, and the two across it 0.55 each on average. These counts move charge from anions to cations, so they compare only between sites with like neighbours, and to about 0.03 electron. In our tests such counts followed large changes of a gradient, but not always those of about 10%. In a few test crystals an s electron was worth about +3.6 mm/s of shift, and a p electron −0.4.", "The remaining notes are on the crystal's structure and ground state.", "The ground state's bands, in r²SCAN+rVV10, touch or overlap only slightly, and that functional can close a real gap."]}, "run_times": {"this_property": ["r²SCAN+rVV10 single point with electric field gradients, 2 runs (12 atoms): 19 s (800 k-points) and 26 s (432 k-points) on 16 vCPUs.", "r²SCAN+rVV10 single point (12 atoms, 432 k-points): 21 s on 16 vCPUs (AMD EPYC).", "Together these used 18 vCPU-minutes."]}}